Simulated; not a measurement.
{"formula": "RbGa(HPO3)2", "space_group": "P6_3mc", "property": "relaxed structure and formation energy", "method": {"name": "r²SCAN", "program": "dft", "known_error": "On oxides and halides in our tests, it missed measured formation enthalpies by 0.07 eV per atom and volumes by 1% on average. Its competing phases and elements may have used any of our builds. Put on one zero, their energies agreed within 0.13 meV per atom in nine of ten, but about one magnetic run in fifty ended in another state."}, "notes": ["A learned potential took the relaxation's first steps, and DFT finished it. No distortion of lower symmetry was looked for, except any that an order of spins or orbitals brings, so the crystal may be unstable against one.", "The hull is built from a list of measured and predicted phases of these elements, in the same method. Most of those were relaxed by a learned potential and then loosely by DFT, which in a few left the potential's cell as it was.", "A label such as H1 counts that element's sites, in the structure's order.", "Our list of phases has no other structure of this formula, so none was compared.", "The gap in r²SCAN is typically 20 to 30% too narrow, by our tests."], "structure": {"cell": {"a": 5.278, "c": 12.788}, "sites": [["Rb", "2b", "1/3", "2/3", 0], ["Ga", "2b", "1/3", "2/3", 0.2938], ["H", "2a", 0, 0, 0.2365], ["H", "2b", "1/3", "2/3", 0.5616], ["P", "2a", 0, 0, 0.3451], ["P", "2b", "1/3", "2/3", 0.6713], ["O", "6c", 0.159, 0.841, 0.3838], ["O", "6c", 0.4942, 0.5058, 0.7013]], "relaxed_in": "r²SCAN", "before_relaxation": {"source": "a calculated one from the Open Quantum Materials Database", "space_group": "P6_3mc", "cell": {"a": 5.285, "c": 12.456}, "sites": [["Rb", "2b", "1/3", "2/3", 0], ["Ga", "2b", "1/3", "2/3", 0.2946], ["H", "2a", 0, 0, 0.2353], ["H", "2b", "1/3", "2/3", 0.5547], ["P", "2a", 0, 0, 0.3477], ["P", "2b", "1/3", "2/3", 0.6675], ["O", "6c", 0.1593, 0.8407, 0.3885], ["O", "6c", 0.4948, 0.5052, 0.6988]]}}, "values": {"formation_energy_eV_per_atom": -1.935, "energy_above_hull_meV_per_atom": 2, "cohesive_energy_eV_per_atom": 4.61, "band_gap_eV": 5.32, "gap_is_direct": true, "least_direct_gap_eV": 5.32, "density_g_per_cm3": 3.39, "volume_Å3_per_atom": 12.85, "magnetic_order": "none", "dimensions_of_bonding": 3, "is_polar": true, "nearest_neighbours_Å": {"H–P": 1.39, "P–O": 1.52, "Ga–O": 1.97, "Rb–O": 3.02}, "neighbours": {"Rb": "9 O (3 at 3.02 and 6 at 3.03 Å) and 3 H at 3.15 Å", "Ga": "6 O at 1.97 Å [GaO₆ octahedron]", "H1": "1 P at 1.39 Å", "H2": "1 P at 1.40 Å and 3 Rb at 3.15 Å", "P1 and P2": "1 H at 1.39 to 1.40 Å and 3 O at 1.52 to 1.54 Å", "O1": "1 P at 1.54 Å, 1 Ga at 1.97 Å (P–O–Ga 125°) and 2 Rb at 3.03 Å", "O2": "1 P at 1.52 Å, 1 Ga at 1.97 Å (P–O–Ga 158°) and 1 Rb at 3.02 Å"}, "shortest_distances_of_other_pairs_Å": {"Rb–Ga": 3.76}, "lowest_mixture_of_other_formulas": [{"formula": "RbGaP2O7", "space_group": "P2_1/c", "share_of_atoms": 0.611, "formation_energy_eV_per_atom": -2.408, "structure_is_by_analogy": true}, {"formula": "RbH2PO4", "space_group": "Fdd2", "share_of_atoms": 0.222, "formation_energy_eV_per_atom": -1.96, "structure_is_from": "the Materials Project"}, {"formula": "H2", "share_of_atoms": 0.111}, {"formula": "GaP", "space_group": "F-43m", "share_of_atoms": 0.056, "formation_energy_eV_per_atom": -0.526, "structure_is_from": "the Materials Project"}], "energy_above_that_mixture_meV_per_atom": 2}, "notes_on_the_results": {"notes": ["Through its 6 O, Ga shares corners with 6 P. Through its 1 H and 3 O, each P shares corners with 3 Ga. That count leaves out Rb.", "The formation energy is relative to bcc Rb, α-Ga, H₂ molecules, black P (measured enthalpies usually start from red P or else from white P, which lies higher) and O₂ molecules.", "No moments survive from a start with parallel spins.", "The band gap is direct, at Γ."]}, "run_times": {"relaxation_and_ground_state": ["The learned potential PET-MAD, first guess at the structure, which DFT may not use (24 atoms): 13 s on 4 vCPUs (Intel Xeon).", "r²SCAN single point, 2 runs (24 atoms): 26 s (147 k-points) and 29 s (50 k-points, spin-polarised) on 4 vCPUs (Intel Xeon).", "r²SCAN relaxation (24 atoms, 50 k-points, 5 steps): 10 s on 16 vCPUs (Intel Xeon).", "r²SCAN single point with band energies (24 atoms, 50 k-points, bands at 36 k-points): 8 s on 16 vCPUs (Intel Xeon).", "r²SCAN single point with band energies (24 atoms, 50 k-points, bands at 3 k-points): 26 s on 4 vCPUs (Intel Xeon).", "Together these used 11 vCPU-minutes."]}}